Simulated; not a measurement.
{"series": "TaCl* → Ta* + Cl* on Al₃Ta(110)", "what_changes": "the layer that covers the face", "about": "These values are gathered from the members' own records, and the series may have further members that aren't given here. A pair of members is compared in the methods that have both. The methods disagree on it if two put it in opposite orders, each by more than any stated margin, and it's otherwise too close to tell if one is within that margin. Signs are counted likewise. A percentage is null where the mean size is within the margin. Agreement between methods doesn't show that they're right.", "quantities": [{"quantity": "the top above the reactants, in eV", "methods_and_checks": ["Plane-wave PAW DFT. rev-vdW-DF2 made the structures and vibrations, from starts that learned potentials proposed, and r²SCAN+rVV10, optB88-vdW and RPBE are single points on those structures. optB88-vdW is close kin to rev-vdW-DF2, so their agreement shows little. RPBE has no dispersion, so it binds large fragments too weakly, to the slab and to each other. A star marks what is adsorbed. Energies are electronic, with no zero-point energy unless they say so. PET-MAD ran with D3 dispersion. A covered cell keeps its whole layer, and no barrier to getting through that is counted. Against 15 barriers of small molecules on Ru, Rh, Ir and NiAl, derived from measurements (three are those of functionals that match molecular beams, one of them RPBE), the mean absolute error was 0.41 eV (46% of the mean size) in rev-vdW-DF2, 0.50 (55%) in r²SCAN+rVV10, 0.35 (39%) in optB88-vdW and 0.16 (18%) in RPBE. On average rev-vdW-DF2 put the 7 from the gas 0.56 eV (77%) too low, the 5 splittings on the surface 0.29 eV (31%) too low and the 3 recombinations 0.28 eV (22%) too high. In rev-vdW-DF2, 29 differences between them of over 0.2 eV (0.87 on average) were 58% off, and 86% had the right sign. So rev-vdW-DF2 missed our pass mark (0.2 eV and 25%, with differences under 50% off and 85% right in sign). RPBE met it. Trends between faces are barely tested. No measured case had a halogen, a precursor or a large ligand, or was on Mo or a silicide. That check is of clean faces. Among spectators only two values were checked, water's binding among O on Ru and CO's barrier to burning among O on Rh (with 0.44 of a layer, against the measured 0.5), and the mean absolute error was 0.18 eV (20% of the mean size) in rev-vdW-DF2, 0.33 (37%) in r²SCAN+rVV10, 0.18 (21%) in optB88-vdW and 0.27 (30%) in RPBE. These are too few for a pass."], "members": [{"member": "none", "rev-vdW-DF2": 0.92, "r²SCAN+rVV10": 1.19, "optB88-vdW": 0.91, "RPBE": 1.05}, {"member": "I*, 4 in the cell, or 2.9 a nm²", "note": "Its own record lists doubts.", "rev-vdW-DF2": 0.43, "r²SCAN+rVV10": 0.43, "optB88-vdW": 0.4, "RPBE": 0.41}, {"member": "C*, 12 in the cell, or 8.6 a nm²", "note": "Its own record lists doubts. ", "rev-vdW-DF2": 0.94, "r²SCAN+rVV10": 1.05, "optB88-vdW": 0.82, "RPBE": 0.97}, {"member": "Al*, 24 in the cell, or 17.2 a nm²", "note": "Its own record lists doubts.", "r²SCAN+rVV10": 1.46, "optB88-vdW": 1.46, "RPBE": 1.41}]}]}